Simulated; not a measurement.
{"formula": "C9H8ClCoN3O3", "space_group": "Cc", "property": "refractive index and optical absorption", "method": {"name": "r²SCAN+rVV10 by independent particles, moved to HSE06's gap, without excitons, local fields, phonons or spin–orbit coupling", "program": "dft", "known_error": "We have no test on magnets, and in our tests on 54 other crystals with direct gaps over 1.2 eV, it missed the refractive index measured below the gap by 3% on average."}, "notes": ["The onsets share the error of HSE06's gap. In our tests on 44 magnetic insulators of 3d metals, HSE06 missed the measured gap, mostly an edge of absorption, by 0.7 eV on average, and was usually too wide.", "Coordinates of k are in the reciprocal axes of the conventional cell.", "The remaining notes are on the crystal's structure and ground state.", "Without a U, the gap in r²SCAN+rVV10 of a compound with moments on an open d shell can be several times too narrow.", "r²SCAN+rVV10 can choose the wrong magnetic order, or give one to a crystal that really has none."], "caution": "Some of these results are doubtful; see the notes after them.", "values": {"refractive_index_at_long_wavelengths": 1.73, "electronic_permittivity": 3.0, "refractive_index_at_589_nm": 1.77, "refractive_index_at_589_nm_by_polarisation": {"at 10° from c": 1.55, "at 18° from a": 1.83, "along b": 1.92}, "birefringence_at_long_wavelengths": 0.33, "birefringence_at_589_nm": 0.373, "abbe_number": 23, "onset_of_direct_absorption_at_1_per_μm_eV": 3.57, "onset_above_band_gap_eV": 0.02, "onset_of_direct_absorption_at_10_per_μm_eV": 3.92, "direct_absorption_at_589_nm_per_μm": 0, "efficiency_of_an_ideal_solar_cell_0.5_μm_thick_by_direct_absorption_percent": 1.0}, "structure": {"cell": {"a": 8.592, "b": 19.261, "c": 6.638, "beta": 97.97}, "sites": [["Co", "4a", -0.0015, 0.2045, 0.0092], ["C", "4a", 0.0356, 0.4174, 0.1281], ["C", "4a", 0.0395, 0.0456, 0.9875], ["C", "4a", 0.0685, 0.3466, 0.1296], ["C", "4a", 0.1201, 0.0169, 0.4918], ["C", "4a", 0.205, 0.3065, 0.2238], ["C", "4a", 0.268, 0.1088, 0.0041], ["C", "4a", 0.2839, 0.0155, 0.5094], ["C", "4a", 0.3577, 0.0493, 0.0157], ["C", "4a", 0.3815, 0.0772, 0.5337], ["O", "4a", 0.0946, 0.2294, 0.739], ["O", "4a", 0.2002, 0.2417, 0.1903], ["O", "4a", 0.3113, 0.3387, 0.3346], ["N", "4a", 0.111, 0.1075, 0.9944], ["N", "4a", 0.3331, 0.1428, 0.4825], ["N", "4a", 0.4456, 0.1893, 0.5376], ["H", "4a", 0.0551, 0.0653, 0.4863], ["H", "4a", 0.0342, 0.2218, 0.6052], ["H", "4a", 0.1111, 0.4584, 0.1946], ["H", "4a", 0.1731, 0.2656, 0.7331], ["H", "4a", 0.232, 0.1598, 0.3988], ["H", "4a", 0.3218, 0.1597, 0.0062], ["H", "4a", 0.4127, 0.4528, 0.4798], ["H", "4a", 0.4841, 0.0536, 0.0279], ["Cl", "4a", 0.3958, 0.3261, 0.8208]], "relaxed_in": "r²SCAN+rVV10", "starting_structure": "a measured one from the Crystallography Open Database"}, "ground_state": {"method": "r²SCAN+rVV10", "program": "dft", "energy_above_hull_meV_per_atom": 202, "magnetic_order": "ferromagnetic", "kind_of_order_is_decided_in_this_method": false}, "notes_on_the_results": {"notes": ["Every transition is moved up by 1.93 eV, which makes the least direct gap 3.57 eV, as in HSE06. The band gap in HSE06 is 3.54 eV, and without a phonon or the flip of a spin nothing is absorbed between the two.", "The transition across r²SCAN+rVV10's least direct gap, at the zone-boundary point k = (0.5, 0.5, −0.5), is forbidden or nearly so: its Kane energy 2|p|²/m is under 0.01 eV. The first transition at that point whose mean Kane energy is 1 eV or more lies 2.11 eV higher.", "Some polarisation reaches 1 per μm at 3.57 eV, and at 3.67 eV all of them do, a spread of 0.10 eV. The first polarisation lies along b and the last at 14° from c, 90° apart.", "Up to 11 eV, the mean ε₂, smoothed, has peaks of 0.81 at 4.0 eV, 3.2 at 5.8 eV, 2.7 at 6.9 eV and 1.8 at 8.9 eV.", "The shift exceeds the gap that it corrects, so the strength of the absorption near the edge is uncertain. Where that absorption is strong, the index is uncertain too, even at long wavelengths. In a magnet one shift for all transitions is crude, and those within an ion's own shell, which colour many such crystals, are missing.", "The remaining notes are on the crystal's structure and ground state.", "The magnetic order is undecided, since the lowest states are too close to rank with confidence.", "The gap depends on the order: in r²SCAN+rVV10 and on the same k-points, another state, with opposed spins and no net moment, has a gap that is 0.07 eV wider."]}, "run_times": {"this_property": ["HSE06 single point with band energies (50 atoms, 20 k-points, bands at 3 k-points, spin-polarised): 2.1 min on 32 vCPUs (AMD EPYC).", "r²SCAN+rVV10 single point with independent-particle optics, 2 runs (50 atoms, 80 k-points, spin-polarised): 4.7 min (1 k-point for the optics, 76 empty bands) and 44 min (137 empty bands) on 16 vCPUs (AMD EPYC).", "Together these used 14 vCPU-hours."]}}